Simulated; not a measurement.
{"formula": "LiCa2PuTe4", "space_group": "P2/m", "property": "electric field gradients and quadrupole couplings", "method": {"name": "r²SCAN+rVV10", "program": "dft", "known_error": "In our tests on 74 crystals, none a known magnet or with a U, 83 quadrupole couplings lay typically 10% from the measured ones, but small ones can be far off, and in four salts with nearly degenerate d orbitals Fe's Mössbauer splittings were mostly 1.6 to 3 times too large."}, "notes": ["The gradients are for atoms at rest. Vzz is the tensor's principal value of largest size. A coupling is the size of eQVzz/h, for the isotope's tabulated quadrupole moment Q (Stone, IAEA, INDC(NDS)-0833, 2021). A site's number counts its element's sites in the structure's order.", "Spin–orbit coupling is left out, which can move the gradients at and beside Pu and Te. In our tests it moved some heavy elements' by next to nothing, and Bi's in Bi₂Se₃ by over half.", "The gradients are those of the magnetic state, whose order, uneven filling of the orbitals or slight distortion can give a site a gradient or an asymmetry that the structure's symmetry forbids. Where it makes a site's atoms differ, the largest is given. An NQR line leaves out the hyperfine field of that order, which would split it.", "The remaining notes are on the crystal's structure and ground state.", "A partly filled 5f shell has several states in r²SCAN, and a calculation can end in one that is up to 0.1 eV per atom above the lowest, with another gap and another ranking of the magnetic orders.", "With moments on an open 5f shell, the gap in r²SCAN+rVV10 was typically one to two thirds of HSE06's in our tests, both without spin–orbit coupling, which may narrow them.", "r²SCAN+rVV10 can choose the wrong magnetic order, or give one to a crystal that really has none."], "caution": "Some of these results are doubtful; see the notes after them.", "structure": {"cell": {"a": 7.639, "b": 4.486, "c": 7.662, "beta": 109.13}, "sites": [["Li", "1a", 0, 0, 0], ["Ca", "1f", 0, 0.5, 0.5], ["Ca", "1g", 0.5, 0, 0.5], ["Pu", "1e", 0.5, 0.5, 0], ["Te", "2m", 0.2471, 0, 0.7563], ["Te", "2n", 0.247, 0.5, 0.2442]], "relaxed_in": "r²SCAN+rVV10", "starting_structure": "a calculated one from the Alexandria database"}, "values": {"sites": {"Li": {"Vzz_1e21_V_per_m2": 0.022, "asymmetry": 0.28, "Vzz_axis": "towards a neighbouring Te", "isotope": "7Li", "quadrupole_coupling_size_MHz": 0.021, "highest_NQR_line_MHz": 0.011}, "Ca1": {"Vzz_1e21_V_per_m2": -0.81, "asymmetry": 0.05, "isotope": "43Ca", "quadrupole_coupling_size_MHz": 0.802, "highest_NQR_line_MHz": 0.172}, "Ca2": {"Vzz_1e21_V_per_m2": 0.54, "asymmetry": 0.04, "isotope": "43Ca", "quadrupole_coupling_size_MHz": 0.531, "highest_NQR_line_MHz": 0.114}, "Pu": {"Vzz_1e21_V_per_m2": null}, "Te1": {"Vzz_1e21_V_per_m2": -3.18, "asymmetry": 0.96}, "Te2": {"Vzz_1e21_V_per_m2": 3.1, "asymmetry": 0.12}}}, "ground_state": {"method": "r²SCAN+rVV10", "program": "dft", "energy_above_hull_meV_per_atom": 30, "magnetic_order": "antiferromagnetic"}, "notes_on_the_results": {"notes": ["In 10²¹ V/m², Vzz comes out as −16.3 (asymmetry 0.48) at Pu. That isn't given as a value, since the f shell may be partly filled, and this calculation can't be relied on for which of its orbitals are filled.", "Where the asymmetry is near 1, Vzz's sign and axis say little.", "The remaining notes are on the crystal's structure and ground state.", "The ground state's moments on plutonium are the spins alone, without the orbital moments that spin–orbit coupling brings. The real moments on plutonium, and their order, may be quite different, or they may vanish."]}, "run_times": {"this_property": ["r²SCAN+rVV10 single point with electric field gradients (16 atoms, 72 k-points, spin-polarised): 1.9 min on 16 vCPUs (Intel Xeon)."]}}